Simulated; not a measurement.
{"material": "amorphous As₂₉Se₅₅Te₁₆", "family": "selector and phase-change alloys", "design": {"base": "Se", "second": "As", "second_percent": 29, "third": "Te", "third_percent": 16, "fourth": null, "fourth_percent": 0}, "nominal_atomic_percent": {"As": 29.0, "Se": 55.0, "Te": 16.0}, "method": "A learned potential (a NEP) cooled 6 melts of about 100 atoms (starting temperature 1200 K) at 0.7 K/ps, under 0.3 GPa, and another, PET-MAD, annealed them. r²SCAN+rVV10 then relaxed each glass's atoms and volume at 0 K. The melts were cooled under a load, which was chosen to bring six trial glasses near their measured densities. So fast a quench leaves more disorder than a real glass has, and the composition may really crystallise or unmix. VASP then calculated the cells in r²SCAN+rVV10 at one k-point, without spin. A cell counts as relaxed if no force is over 0.15 eV/Å. A learned potential proposes how the ions follow a strain or a field, and directions in which it slides are pinned. That can leave one cell's modulus a fifth too high. The moduli are Voigt's averages, an upper bound. Neighbours are counted within 0.4 Å of the sum of their covalent radii but not across four-membered rings, and their means are over the atoms. The mean bond length averages each kind of bond's median. The formation energy is from the elements' crystals and molecules, whose runs had their own cutoff and k-meshes, with no correction. The electrons' responses are plain r²SCAN's. The spectrum is of independent electrons on a finer mesh, with the empty bands raised by HSE06's shift. Tauc's line is fitted where α is 100,000 to 400,000 per cm. The index is at 1550 nm, from that spectrum alone. The index leaves out the defects' absorption, below the Tauc gap or under 0.25 eV in r²SCAN. A nearly gapless cell's index can be a fifth from the others'.", "check_against_measurements": {"summary": "Against measurements on chalcogenide films and glasses, this method's mean error, and its root-mean-square error in a change, were: density 3% low and 4% (32 cases, and 1 with no value); Young's modulus 14% low and 20% (32 cases); index 7% high and 11% (18 cases); dielectric constant κ 4% high and 24% (8 cases, and 2 with no value); Tauc gap 22% low and 29% (27 cases). Over amorphous materials of all sorts, they were 1% high and 2% for 50 bond lengths, and 1% high and 13% for 53 coordination numbers. Between like materials the Tauc gap did no better than predicting no change. There were too few cases to judge dielectric constant κ. No formation energy or thermal conductivity was compared.", "properties": {"density": {"bar": "met", "least_change_taken_as_resolved": "10%"}, "Young's modulus": {"bar": "missed, with an error in a change of 20%, against a bar of 13% and 44% for predicting no change", "least_change_taken_as_resolved": "22%"}, "refractive index": {"bar": "missed, with an error in a change of 11%, against a bar of 3.5% and 22% for predicting no change", "least_change_taken_as_resolved": "13%"}, "mean bond length": {"bar": "missed, with an error in a change of 2.7% among films, against a bar of 2% and 22% for predicting no change", "least_change_taken_as_resolved": "4%"}, "mean coordination number": {"bar": "missed, with an error in a change of 13% (15% among films), against a bar of 10% and 69% for predicting no change", "least_change_taken_as_resolved": "17%"}}, "failed": {"Tauc gap, between like materials": "an error in a change of 29%, against a bar of 9% and 24% for predicting no change"}}, "remarks": ["Tauc's line is fitted to the cells' mean r²SCAN spectrum of independent electrons, raised by that much, where α is 100,000 to 400,000 cm⁻¹."], "density_g_per_cm3": {"mean": 4.66, "standard_error": 0.02, "cells": 6}, "youngs_modulus_gpa": {"mean": 14.794, "standard_error": 0.451, "cells": 6}, "refractive_index": {"mean": 3.16, "standard_error": 0.037, "cells": 4}, "tauc_gap_ev": {"mean": 1.263, "standard_error": 0.049, "cells": 4}, "mean_coordination": {"mean": 2.32, "standard_error": 0.012, "cells": 6}, "mean_bond_length_angstrom": {"mean": 2.48, "standard_error": 0.002, "cells": 6}, "formation_energy_ev_per_atom": {"mean": 0.014, "standard_error": 0.003, "cells": 6}, "reuss_lower_bound_on_youngs_modulus_gpa": 11.897, "neighbours": {"As": {"As": {"number": 0.103, "median_distance_angstrom": 2.518}, "Se": {"number": 2.672, "median_distance_angstrom": 2.428}, "Te": {"number": 0.241, "median_distance_angstrom": 2.675}}, "Se": {"As": {"number": 1.409, "median_distance_angstrom": 2.428}, "Se": {"number": 0.242, "median_distance_angstrom": 2.359}, "Te": {"number": 0.333, "median_distance_angstrom": 2.581}}, "Te": {"As": {"number": 0.438, "median_distance_angstrom": 2.675}, "Se": {"number": 1.146, "median_distance_angstrom": 2.581}, "Te": {"number": 0.625, "median_distance_angstrom": 2.798}}}, "spectrum": {"note": "Near and below the gap it includes the defect states that so fast a quench leaves.", "photon_energy_ev": [0.3, 0.8, 1.3, 1.8, 2.3, 2.8, 3.3, 3.8, 4.3], "epsilon_2": [0.0, 4.529, 1.992, 3.415, 7.002, 10.332, 11.11, 10.831, 10.1]}, "notes_on_the_results": {"remarks": ["Cell 1 gave no response to a field. Its gap in r²SCAN is under 0.25 eV, which is too narrow for a finite field.", "Cell 2 gave no response to a field. Its ε∞ was very uneven or far too large, as a level in the gap can make it, and is left out.", "Cell 3 gave no response to a field. Its gap in r²SCAN is under 0.25 eV, which is too narrow for a finite field.", "Cell 4 gave no response to a field. Its gap in r²SCAN is under 0.25 eV, which is too narrow for a finite field.", "HSE06's highest filled and lowest empty levels at Γ, which may be a defect's, lie 0.33, 0.52, 0.55, 0.32 eV apart in the cells. It puts the six levels on each side of the gap 0.39 eV further apart, on average, than r²SCAN does.", "The cells' own indices are 3.066, 3.214, 3.222, 3.135, and those cells' mean density is 4.673 g/cm³."]}, "run_times": ["melt and quench on a learned NEP in LAMMPS, and an anneal on PET-MAD-S 1.6, 6 runs (98 to 102 atoms): 1,088 to 1,169 s each on 4 vCPUs (AMD EPYC).", "r²SCAN+rVV10 relaxation in VASP, 6 runs (98 to 102 atoms): 1,477 to 2,620 s each on 16 vCPUs (AMD EPYC, Intel Xeon).", "r²SCAN response to a field in VASP, with no result, 3 runs: 48 to 137 s each on 16 vCPUs (AMD EPYC).", "r²SCAN+rVV10 elastic constants in VASP, 6 runs (98 to 102 atoms): 588 to 1,851 s each on 16 vCPUs (AMD EPYC, Intel Xeon).", "HSE06 levels in VASP, 4 runs (98 to 102 atoms): 191 to 259 s each on 16 vCPUs (AMD EPYC, Intel Xeon).", "r²SCAN optical spectrum in VASP, 4 runs (98 to 102 atoms): 397 to 1,411 s each on 16 vCPUs (AMD EPYC, Intel Xeon).", "r²SCAN response to a field in VASP (102 atoms): 6,964 s on 16 vCPUs (AMD EPYC).", "r²SCAN+rVV10 force constants in VASP (102 atoms): 715 s on 16 vCPUs (Intel Xeon)."]}